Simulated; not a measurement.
{"formula": "NaAlPo2", "space_group": "I4/mcm", "property": "effective masses", "method": {"name": "r²SCAN+rVV10 without spin–orbit coupling or phonons, as the bare bands' conductivity masses, averaged over each edge's carriers at 300 K", "program": "The DFT code and BoltzTraP2 26.3.1"}, "notes": ["A carrier's mass is the harmonic mean over directions.", "The distance to the next band is the least at one k-point, among the states within 0.1 eV of the edge.", "Spin–orbit coupling on its heavy atoms can change the masses markedly.", "Coordinates of k are in the reciprocal axes of the conventional cell.", "The remaining notes are on the crystal's structure and ground state.", "Nearly all the compounds of Po from which the hull is built are copies of like elements' compounds, so a missing competing phase is likelier than usual.", "Without spin–orbit coupling, the gap in r²SCAN+rVV10 of a compound of Pb, Bi or Po can be far wider than the real one, as it is in PbTe and Bi₂Te₃.", "With spin–orbit coupling a gap in r²SCAN+rVV10 is usually too narrow, so it needn't be nearer the real one than the gap without."], "caution": "Some of these results are doubtful; see the notes after them.", "structure": {"cell": {"a": 8.408, "c": 7.003}, "sites": [["Na", "4a", 0, 0, 0.25], ["Al", "4b", 0, 0.5, 0.25], ["Po", "8h", 0.1777, 0.6777, 0]], "relaxed_in": "r²SCAN+rVV10", "starting_structure": "a calculated one, made by putting other elements into a structure from the Materials Project or the Crystallography Open Database, with its cell estimated from like compounds, by learned potentials and a fit to DFT's volumes"}, "values": {"electron_mass_mₑ": 0.27, "electron_masses_by_direction_mₑ": {"in the ab plane": 0.29, "along c": 0.25}, "electron_density_of_states_mass_mₑ": 0.27, "effective_density_of_conduction_states_at_300_K_per_cm3": 3.5e+18, "conduction_bottom_at": "zone-boundary point k = (1, 0, 0)", "distance_to_the_next_conduction_band_eV": 1.51, "hole_mass_mₑ": 0.5, "hole_masses_by_direction_mₑ": {"in the ab plane": 0.38, "along c": 1.3}, "hole_density_of_states_mass_mₑ": 1.6, "effective_density_of_valence_states_at_300_K_per_cm3": 5.2e+19, "valence_top_at": "near k = (0.25, 0.25, 0)", "distance_to_the_next_valence_band_eV": 0.1}, "ground_state": {"method": "r²SCAN+rVV10", "program": "dft", "energy_above_hull_meV_per_atom": 0, "magnetic_order": "none"}, "notes_on_the_results": {"notes": ["With spin–orbit coupling the valence top is at Γ, so the holes' masses may differ from these."], "on_the_method": {"known_error": "Spin–orbit coupling takes much of this crystal's gap, so these masses can be far off, which our tests don't cover."}}, "run_times": {"this_property": ["r²SCAN+rVV10 single point with band energies, 2 runs (8 atoms, 45 k-points): 19 s (bands at 1 k-point) and 31 s (bands at 30 k-points) on 4 vCPUs (Intel Xeon).", "r²SCAN+rVV10 single point with band energies, 5 runs (8 atoms, 45 k-points): from 15 s to 31 s (both of those: bands at 320 k-points) on 16 vCPUs (Intel Xeon), summing to 1.9 min.", "BoltzTraP2, band interpolation and Boltzmann transport (8 atoms, 5 bands, 658 irreducible k-points): 18 s on 4 vCPUs (AMD EPYC).", "Together these used 35 vCPU-minutes."]}}